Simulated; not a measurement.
{"formula": "MgNi6As4", "space_group": "P-6m2", "property": "plasma frequency and Fermi velocity", "method": {"name": "r²SCAN", "program": "The DFT code and BoltzTraP2 26.3.1", "known_error": "In our tests on 28 metals, its plasma frequencies missed the measured ones by 13% in the median and were mostly too high, most of all in the magnets Fe and FeSn, at 1.7 and 2.6 times the measured."}, "notes": ["BoltzTraP2 interpolated the bands from 140 irreducible k-points. The sums over the Fermi surface are at 300 K, without spin–orbit coupling. The plasma frequency is Drude's, unscreened. All electrons are taken to have one mean free path λ, which isn't calculated. Correlations that make electrons heavier are left out."], "values": {"plasma_frequency_eV": 3.54, "rms_fermi_velocity_1e5_m_per_s": 3.56, "resistivity_times_mean_free_path_1e-16_ohm_m2": 14.8, "lowest_plasma_frequency_eV": 3.15, "highest_plasma_frequency_eV": 4.21, "resistivity_times_mean_free_path_along_best_axis_1e-16_ohm_m2": 11.6, "resistivity_times_mean_free_path_along_worst_axis_1e-16_ohm_m2": 17.2}, "structure": {"cell": {"a": 6.892, "c": 3.563}, "sites": [["Mg", "1a", 0, 0, 0], ["Ni", "3j", 0.5382, 0.4618, 0], ["Ni", "3k", 0.1998, 0.8002, 0.5], ["As", "1c", "1/3", "2/3", 0], ["As", "3k", 0.8179, 0.1821, 0.5]], "relaxed_in": "r²SCAN", "starting_structure": "a calculated one from the Alexandria database"}, "ground_state": {"method": "r²SCAN", "program": "dft", "energy_above_hull_meV_per_atom": 41, "magnetic_order": "none"}, "notes_on_the_results": {"notes": ["The plasma frequency is 3.15 eV in the ab plane and 4.21 along c, with a root mean square of 3.54. On their own k-mesh, these sums have 0.51 states per eV and atom at the Fermi level.", "The resistivity times λ is 17.2 × 10⁻¹⁶ Ω m² in the ab plane and 11.6 along c, with a harmonic mean of 14.8."]}, "run_times": {"this_property": ["r²SCAN single point with band energies (11 atoms, 396 k-points, bands at 56 k-points): 27 s on 4 vCPUs (AMD EPYC).", "r²SCAN single point with band energies, 2 runs (11 atoms, 396 k-points): 13 s (bands at 140 k-points) and 27 s (bands at 320 k-points) on 16 vCPUs (AMD EPYC).", "BoltzTraP2, band interpolation and Boltzmann transport, 2 runs (11 atoms, 6 bands): 3 s (56 irreducible k-points) and 3 s (140 irreducible k-points) on 4 vCPUs (AMD EPYC).", "Together these used 13 vCPU-minutes."]}}